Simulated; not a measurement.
{"molecule": "IrCl3(NH2)", "what": "The cross section and rate for the ionisation of amidotrichloroiridium by electrons, with its polarisability, in the gas", "formula": "H2Cl3IrN", "ligands": {"NH2": "amido"}, "about": "Each species is calculated as one molecule in vacuum, in its lowest form found. Molecules are chosen to fill series, and some have never been made.", "series": ["The ions of MCl3(NH2), in the gas", "The ions of IrCl3X, in the gas", "The ions of IrClₙ(NH2), in the gas"], "method": {"structure": "The lowest form found of the neutral, a doublet, from starts that the learned potential OrbMol-v2 proposed. It was relaxed in ωB97X-D3(BJ), in PySCF.", "cross_section": "The binary-encounter-Bethe (BEB) model of Kim and Rudd (Phys. Rev. A 50, 3954), a formula with no fitted constant, on the binding and kinetic energies of Hartree–Fock orbitals from PySCF 2.15.1. Those are in def2-TZVP. The level with the largest share (90%) of the orbital that ωB97X-D3(BJ)'s ion lacks is moved to ωB97M-V's vertical ionisation energy, as is any that lies above that, and the others keep Hartree–Fock's energies, which are often too deep. The rates depend strongly on those levels, so they're rougher than the peak. It's the total over all the ions that a collision gives, but leaves out excitation followed by autoionisation. Orbitals of like energies are listed together. Atoms beyond Ne have that basis uncontracted, and SBKJC core potentials, after Huo and Kim (Chem. Phys. Lett. 319, 576). Ionisation from those cores is left out.", "on_G₀W₀'s_levels": "The same sum, on ωB97X-D3(BJ)'s orbitals in that basis, with their binding energies from PySCF's G₀W₀ (density-fitted, by analytic continuation), and with no level moved. Each estimates a band of the photoelectron spectrum, without spin–orbit coupling, though beyond about 20 eV a real band often breaks up into satellites. Levels that DFT puts deeper than 40 eV only keep DFT's energies, and are marked so. A level's make-up is Löwdin's, in the free atoms' orbitals. Each spin has levels of its own, which only roughly stand for the ion's multiplets.", "dipole_and_polarisability": "ωB97M-V without its VV10 term, in PySCF, with all electrons in x2c-TZVPPall and diffuse functions. The polarisability is the electronic part alone, from the dipole in small static fields."}, "checks_against_measurements": ["On 1 measured peak cross section of a transition metal's compound, BEB on Hartree–Fock's levels is off by 0.30 Å² (2.0%), but that is too few to judge. BEB on G₀W₀'s levels is off by 9.7%.", "The rates, and the cross sections away from the peak, aren't checked.", "On 23 measured first photoelectron bands of transition metals' compounds (mostly closed shells), G₀W₀ is off by a mean of 0.25 eV (2.6%) and at most 0.7 eV, which passes the limit of 5% that was set beforehand. Their deeper levels aren't checked.", "On 16 measured polarisabilities (of hydrides, halides, three metallocenes and OsO4), ωB97M-V is off by a mean of 0.31 Å³ (3.6%), which passes the limit of 6% that was set beforehand, as do its trends. It had no case like this one, so this counts as unchecked."], "doubts": ["Some of these results are doubtful; see the notes after them."], "vertical_ionisation_energy_eV": {"ωB97M-V": 9.86, "PBE0-D3(BJ)": 9.5, "r²SCAN-D4": 9.2, "B2GP-PLYP-D3(BJ)": 9.64, "CCSD(T)": 9.72}, "Hartree–Fock_orbitals_[binding_eV,kinetic_eV,electrons]": [[10.9, 40.7, 1, "moved to the ionisation energy"], [11.4, 35.7, 4], [11.5, 25.4, 1], [11.8, 26.4, 1], [12.1, 27.8, 1], [12.3, 23.3, 1], [13.0, 24.3, 4], [13.2, 26.4, 1], [13.3, 35.6, 1], [13.5, 28.4, 1], [14.3, 32.9, 1], [14.4, 41.2, 1], [15.6, 43.2, 1], [15.9, 32.8, 1], [16.2, 49.6, 1], [16.4, 35.4, 1], [16.7, 44.7, 1], [17.3, 50.2, 1], [18.2, 47.1, 1], [20.1, 46.6, 2], [21.8, 37.1, 1], [22.3, 38.4, 1], [28.9, 15.9, 4], [29.5, 15.4, 2], [32.8, 50.5, 1], [35.6, 55.4, 1], [68.0, 60.9, 2], [69.2, 60.3, 1], [71.6, 60.2, 3], [116.5, 46.1, 1], [118.8, 45.7, 1], [427.7, 601.9, 2]], "BEB_cross_section_Å²": {"10 eV": 0.00809, "12 eV": 0.271, "15 eV": 2.1, "20 eV": 5.78, "30 eV": 10.9, "50 eV": 15.3, "70 eV": 16.2, "100 eV": 15.8, "200 eV": 12.6, "500 eV": 7.43, "1000 eV": 4.51}, "its_peak": {"eV": 75, "Å²": 16.2}, "BEB_rate_coefficient_for_Maxwellian_electrons_m³_per_s": {"kT = 2 eV": {"value": 2.9e-16, "with_the_methods'_highest_and_lowest_ionisation_energies": [2.9e-16, 3.2e-16]}, "kT = 3 eV": {"value": 2.8e-15, "with_the_methods'_highest_and_lowest_ionisation_energies": [2.8e-15, 2.9e-15]}, "kT = 5 eV": {"value": 2e-14, "with_the_methods'_highest_and_lowest_ionisation_energies": [2e-14, 2e-14]}, "kT = 10 eV": {"value": 1.1e-13, "with_the_methods'_highest_and_lowest_ionisation_energies": [1.1e-13, 1.1e-13]}}, "on_G₀W₀'s_levels": {"G₀W₀_levels_[binding_eV,kinetic_eV,electrons,make-up]": [[9.8, 43.7, 2, "64% Cl 3p, 36% Ir 5d"], [10.0, 41.7, 2, "59% Cl 3p, 31% Ir 5d"], [10.3, 42.6, 1, "47% Cl 3p, 31% Ir 5d"], [11.0, 25.6, 1, "99% Cl 3p"], [11.3, 26.3, 2, "95% Cl 3p"], [11.6, 27.1, 2, "84% Cl 3p"], [12.2, 23.8, 1, "92% Cl 3p"], [12.2, 27.9, 2, "90% Cl 3p"], [12.6, 31.8, 2, "60% Cl 3p, 32% Ir 5d"], [12.6, 38.2, 1, "37% Ir 5d, 31% Cl 3p"], [12.9, 29.0, 1, "70% Cl 3p"], [12.9, 32.5, 1, "51% Cl 3p, 35% N 2p"], [13.5, 40.9, 1, "52% Ir 5d, 40% Cl 3p"], [13.6, 36.6, 1, "46% Ir 5d, 46% Cl 3p"], [14.2, 40.7, 3, "47% Ir 5d, 34% Cl 3p"], [14.7, 32.1, 2, "59% Cl 3p, 29% Ir 5d"], [17.1, 45.8, 2, "53% N 2p, 28% Ir 5d"], [18.7, 37.2, 2, "60% N 2p, 25% H 1s"], [24.6, 16.1, 4, "93% Cl 3s"], [25.2, 16.3, 2, "85% Cl 3s"], [28.3, 52.4, 2, "62% N 2s, 26% H 1s"], [62.6, 60.9, 5, "99% Ir 5p", "DFT's"], [63.3, 60.7, 1, "98% Ir 5p", "DFT's"], [106.0, 46.9, 2, "98% Ir 5s", "DFT's"], [394.8, 601.4, 2, "100% N 1s", "DFT's"]], "BEB_cross_section_Å²": {"10 eV": 0.0189, "12 eV": 0.733, "15 eV": 3.31, "20 eV": 7.86, "30 eV": 13.8, "50 eV": 18.5, "70 eV": 19.3, "100 eV": 18.6, "200 eV": 14.6, "500 eV": 8.5, "1000 eV": 5.13}, "its_peak": {"eV": 71, "Å²": 19.3}, "BEB_rate_coefficient_for_Maxwellian_electrons_m³_per_s": {"kT = 2 eV": 4.9e-16, "kT = 3 eV": 4.2e-15, "kT = 5 eV": 2.8e-14, "kT = 10 eV": 1.4e-13}, "agreement": "Its first level, at 9.73 eV, is 1% below ωB97M-V's vertical ionisation energy. Its peak is 19% above that on Hartree–Fock's levels, and its rate at kT = 3 eV is 53% above theirs."}, "in_ωB97M-V": {"dipole_moment_D": 3.46, "mean_polarisability_Å³": 15.5}, "atoms_in_ωB97X-D3(BJ)_Å": "Ir 0.000 0.000 0.000; Cl -0.718 -1.998 -0.744; Cl 0.778 2.112 0.015; Cl -1.786 0.425 1.222; N 1.714 -0.646 0.097; H 2.455 -0.068 0.481; H 1.879 -1.644 0.187", "notes_on_the_results": {"doubts": ["In the reference determinant of B2GP-PLYP-D3(BJ), IrCl3(NH2) is a mixture of spins (⟨S²⟩ is 1.12, against 0.75 for a pure doublet), which makes B2GP-PLYP-D3(BJ) less sure.", "In the reference determinant of CCSD(T), IrCl3(NH2)⁺ at the neutral's structure is a mixture of spins (⟨S²⟩ is 2.46, against 2.00 for a pure triplet), which makes CCSD(T) and B2GP-PLYP-D3(BJ) less sure."]}, "run_times": ["ωB97X-D3(BJ) relaxations of a neutral species, with its vibrations, and its single points in four functionals and with spin–orbit coupling, and its ions at that structure, its Hartree–Fock orbitals and its dipole in small fields, in PySCF (7 atoms): 1,755 s on 8 vCPUs (AMD EPYC).", "ωB97X-D3(BJ) single points of a neutral and its cation, with the neutral's Hartree–Fock orbitals and G0W0 levels, in PySCF (7 atoms): 191 s on 4 vCPUs (AMD EPYC)."]}